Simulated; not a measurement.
{"subject": "A step of wet etching: the Ge–Ge bond of GeH₂(GeH₃)–GeH₃, attacked in water by Cl₂, as an oxidant, with 3 further water molecules", "context": "The cluster is a free molecule that stands for one site of germanium, with no lattice to hold it. The etchant is met in HCl with an oxidant. Clusters and etchants are crossed systematically, so this needn't be a workable etch, and one step's rate isn't a film's etch rate.", "cluster_smiles": "[GeH3][GeH2:1][GeH3:2]", "etchant_smiles": "[Cl:3][Cl:4]", "numbered_atoms": "1 is the centre, 2 leaves it, and 3 or an atom like it attacks, and parts from 4. Protons on N, O, S and halogens are free to move, so the names are of the starting forms.", "total_charge": 0, "method": {"search": "A learned potential (OrbMol-v2), with a correction for the solvent that we fitted to DFT, searched at random for the complexes, intermediates and saddles, with protons passing directly or by way of the other molecules. It kept only paths on which the named etchant breaks the named bond, though a water may bind the centre too, and which leave the cluster's other bonds whole. So an attack by another of the molecules, on another bond or on a capping group may be faster. Most of that search ran on a quicker network that we taught to copy the potential, which then refined the lowest. All structures are closed shells, so no path by way of radicals, or of the solid's own electrons and holes, was searched.", "structures_and_vibrations": "B3LYP-D4 in PySCF, in a C-PCM continuum of water with SMD's radii (but at least 2 Å for metals), then converged the lowest candidates, followed each saddle downhill to both its ends by relaxations in short steps, and gave the vibrations, by differences of its forces. Its basis is def2-SVP on H to F, and def2-TZVP on heavier atoms without the main groups' f functions, with diffuse functions on N, chalcogens and halogens. Every structure, vibration and energy here is from DFT or beyond. ", "energies": "Final energies are single points by PySCF, in the def2-TZVPD basis with density fitting, in SMD's continuum of water at 25 °C, with SMD18's radii for Br and I and at least 2 Å for each metal. Elements past Kr have def2's scalar-relativistic core potentials, and there is no other relativity, no spin–orbit coupling and no counterpoise correction. The second continuum is C-PCM, with 1.2 times the van der Waals radii (1.32 Å for H, and at least 2.4 Å for metals) and no surface tensions. The values in a vacuum are on the same structures. There most ions with two or more negative charges don't bind their last electrons, which only the basis holds in. CCSD(T) is a composite estimate of its basis limit in a vacuum, with ωB97M-V's solvation energy added: Hartree–Fock in quadruple zeta, MP2's correlation extrapolated from triple and quadruple zeta (both by PySCF), and Psi4's DLPNO-CCSD(T) less its local MP2 in triple zeta, with its normal cut-offs, but for a tight one on pairs and looser ones on triples. The bases are jun-cc-pV(n+d)Z for H, B to F and Al to Cl, cc-pwCVnZ for the d block, and aug-cc-pwCVnZ less its highest diffuse shell for the heavier p block, with core potentials from Cu on. The d block's outer cores and the heavier p block's d shells are correlated, and other cores are frozen. On 14 small reactions of ours, the local approximation was 0.014 eV (0.6% of their mean size) from canonical CCSD(T) on average, and at most 0.04 eV (3%), and bound every complex a little too weakly.", "charges_and_bond_orders": "Charges, Wiberg's bond orders (both in intrinsic atomic orbitals) and frontier levels are ωB97M-V's in SMD. Atoms are numbered by their lines in that point's own structure, and angles are in degrees.", "free_energies": "A free energy adds to each method's energy the zero-point and thermal terms of a rigid rotor and harmonic oscillator, with Grimme's free-rotor entropy for soft modes, at 1 mol/L. Each state is the lowest arrangement that was found for it, with no symmetry number or entropy of conformers, so values are for one bond. Changes of conformer and of hydrogen bonds, the moves of protons away from an intermediate's centre or within the reactants' and products' complexes, and a metal's uptake of water are all taken to be fast.", "barriers_and_rates": "The barrier is the largest rise in free energy along the path, from the separate reactants, their complex, or any intermediate that is reached before that rise's top. B3LYP-D4, with estimated thermal terms, judges which minima off the path are so reached. But where such a minimum seemed deep enough to raise the barrier, and its way in lay within about 30 kJ/mol of that top, ωB97M-V at 25 °C settles it for all methods. Every method's barrier is along the path that is lowest by ωB97M-V, which needn't be its own lowest. Rates are Eyring's, with no tunnelling or recrossing. The continuum is that of pure water at 25 °C at every temperature, which is a rough stand-in for a hot or concentrated bath, and its own entropy is counted in the energy. Bringing molecules together costs a gas's entropy here, so a barrier from the separate reactants probably grows too fast with temperature, by roughly 15 kJ/mol in 100 K, and these rates give no reliable activation energy."}, "known_errors": "These calculations missed their check against measurements, in every method. On 31 measured rates of molecules in water, ωB97M-V's barriers are 13 kJ/mol (17%) off on average, which is over a hundredfold in rate. It orders 49 of 53 clearly different pairs of molecules' rates rightly, but its differences are about as far off as the measured ones are large. Against 19 etch rates of Si, Ge and their compounds, each taken as one site's barrier, it's 27 kJ/mol (30%) off, and orders only 16 of 21 clear pairs rightly, so it doesn't predict selectivities. Its 22 activation energies are 30 kJ/mol (51%) too low on average. No molecule tested an oxidation, fluoride's attack on Si, or any bond of Si or Ge but Si–O, and nothing tested HfO₂, ZrO₂, a low-k film or any III–V compound but AlN. For bonds of Ge, ωB97M-V rightly makes SiGe slower than Si in TMAH, but with a barrier 40 kJ/mol (46%) too high. That of Ge in H₂O₂ is 57 (83%) too high, which wrongly makes it slower than Si there, though it really etches far faster. The products' complex is the lowest oxidised form that was found, which may lie further steps beyond the last saddle. In our own tests, three new searches in place of the one, with an earlier and less thorough way of following them up, moved 102 barriers by 4 kJ/mol (6%) on average, 13 of them by over 10, and by at most 26. Converging and vibrating the structures again in a triple-zeta basis on every atom moved 21 smaller cases' barriers by 1.2 kJ/mol (1.4%) on average, and by at most 4. The forces leave out the grid's response. Adding it, on a finer grid, moved 34 structures' free energies by 0.3 kJ/mol on average (0.4% of a typical barrier), and by at most 3.", "separate_reactants": {"about": "The zero of every level is the cluster alone at 1 mol/L, and the etchant together with its waters at 1 mol/L, each in the continuum.", "cluster": {"centre": "Ge2", "centre's_charge": 0.15, "centre's_neighbours": [{"atoms": "Ge2–Ge3", "group": "GeH₃, which leaves", "length_ang": 2.437, "bond_order": 0.99, "charge": 0.28}, {"atoms": "Ge2–Ge1", "group": "GeH₃", "length_ang": 2.437, "bond_order": 0.99, "charge": 0.28, "angle_from_the_leaving_atom": 111}, {"atoms": "Ge2–H7", "group": "H", "length_ang": 1.546, "bond_order": 0.97, "charge": -0.08, "angle_from_the_leaving_atom": 110}, {"atoms": "Ge2–H8", "group": "H", "length_ang": 1.546, "bond_order": 0.97, "charge": -0.08, "angle_from_the_leaving_atom": 110}], "highest_filled_eV": -9.348, "lowest_empty_eV": 1.337}, "etchant_with_its_waters": {"molecules": "Cl₂ + 3 H₂O", "highest_filled_eV": -10.722, "imaginary_modes_counted_as_real_per_cm": ["30i"]}}, "mechanism": "oxidation in one step", "lowest_path_found": [{"point": "the reactants' complex", "molecules": "Ge₃H₈ + Cl₂ + 3 H₂O", "free_energy_at_25_C_kJ_per_mol": {"ωB97M-V": 29.4, "PBE0-D3(BJ)": 27.6, "r²SCAN-D4": 30.2, "LC-ωPBE-D3(BJ)": 27.9, "ωB97M-V in C-PCM": 43.0}, "energy_without_thermal_terms_by_ωB97M-V_kJ_per_mol": -25.9, "centre": "Ge2", "centre's_charge": 0.14, "centre's_neighbours": [{"atoms": "Ge2–Ge3", "group": "GeH₃, which leaves", "length_ang": 2.437, "bond_order": 0.99, "charge": 0.27}, {"atoms": "Ge2–Ge1", "group": "GeH₃", "length_ang": 2.437, "bond_order": 0.99, "charge": 0.27, "angle_from_the_leaving_atom": 112}, {"atoms": "Ge2–H12", "group": "H", "length_ang": 1.546, "bond_order": 0.97, "charge": -0.07, "angle_from_the_leaving_atom": 110}, {"atoms": "Ge2–H13", "group": "H", "length_ang": 1.546, "bond_order": 0.96, "charge": -0.09, "angle_from_the_leaving_atom": 110}]}, {"point": "saddle 1", "what": "Between the two ends of its descents, Ge2–Cl4 forms, Ge3–Cl4 forms, Ge2–Ge3 breaks and Cl4–Cl5 breaks.", "unstable_mode_per_cm": "158i", "that_mode_mostly_changes": ["Cl4–Cl5", "Ge2–Cl4", "Ge3–Cl4"], "free_energy_at_25_C_kJ_per_mol": {"ωB97M-V": 103.6, "PBE0-D3(BJ)": 72.9, "r²SCAN-D4": 61.8, "LC-ωPBE-D3(BJ)": 120.2, "ωB97M-V in C-PCM": 131.9}, "energy_without_thermal_terms_by_ωB97M-V_kJ_per_mol": 48.1, "centre": "Ge2", "centre's_charge": 0.17, "centre's_neighbours": [{"atoms": "Ge2–Ge3", "group": "GeH₃(Cl), which leaves", "length_ang": 2.644, "bond_order": 0.68, "charge": 0.39}, {"atoms": "Ge2–Ge1", "group": "GeH₃", "length_ang": 2.478, "bond_order": 0.89, "charge": 0.33, "angle_from_the_leaving_atom": 91}, {"atoms": "Ge2–Cl4", "group": "Cl(Cl)(Ge)", "length_ang": 2.707, "bond_order": 0.28, "charge": -0.01, "hydrogen_bonds_accepted": 0, "angle_from_the_leaving_atom": 64}, {"atoms": "Ge2–H12", "group": "H", "length_ang": 1.535, "bond_order": 0.96, "charge": -0.06, "angle_from_the_leaving_atom": 117}, {"atoms": "Ge2–H13", "group": "H", "length_ang": 1.536, "bond_order": 0.96, "charge": -0.05, "angle_from_the_leaving_atom": 118}], "other_changing_bonds": [{"atoms": "Ge3–Cl4", "length_ang": 2.849, "bond_order": 0.2}, {"atoms": "Cl4–Cl5", "length_ang": 2.311, "bond_order": 0.58}]}, {"point": "the products' complex", "molecules": "Ge₂H₇O⁺ + GeH₃Cl + Cl⁻ + 2 H₂O", "free_energy_at_25_C_kJ_per_mol": {"ωB97M-V": -268.9, "PBE0-D3(BJ)": -257.2, "r²SCAN-D4": -253.9, "LC-ωPBE-D3(BJ)": -275.2, "ωB97M-V in C-PCM": -244.9}, "energy_without_thermal_terms_by_ωB97M-V_kJ_per_mol": -339.3, "centre": "Ge2", "centre's_charge": 0.67, "centre's_neighbours": [{"atoms": "Ge2–Ge3", "group": "GeH₃(Cl), which leaves", "length_ang": 4.147, "bond_order": 0, "charge": 0.61}, {"atoms": "Ge2–Ge1", "group": "GeH₃", "length_ang": 2.435, "bond_order": 0.98, "charge": 0.3}, {"atoms": "Ge2–O6", "group": "OH₂", "length_ang": 1.914, "bond_order": 0.59, "charge": -0.69, "hydrogen_bonds_accepted": 0}, {"atoms": "Ge2–H12", "group": "H", "length_ang": 1.534, "bond_order": 0.95, "charge": -0.08}, {"atoms": "Ge2–H13", "group": "H", "length_ang": 1.536, "bond_order": 0.95, "charge": -0.07}]}], "barrier": {"at_25_C_kJ_per_mol": {"ωB97M-V": 103.6, "PBE0-D3(BJ)": 72.9, "r²SCAN-D4": 61.8, "LC-ωPBE-D3(BJ)": 120.2, "ωB97M-V in C-PCM": 131.9}, "range_over_the_methods_kJ_per_mol": 70.1, "that_range_as_percent_of_ωB97M-V's_barrier": 68, "by_ωB97M-V_it_runs": "from the separate reactants to saddle 1", "its_parts_by_ωB97M-V_kJ_per_mol": {"energy_in_a_vacuum": 103.0, "the_continuum": -54.9, "zero_point_energy": 4.0, "thermal_enthalpy": 3.1, "minus_T_times_entropy": 48.4}, "the_same_rise_by_the_structures'_B3LYP-D4_kJ_per_mol": 74.1}, "rates": [{"celsius": 25, "barrier_by_ωB97M-V_kJ_per_mol": 103.6, "log10_of_the_rate_per_second_with_1_mol_per_L_of_etchant": {"ωB97M-V": -5.3, "PBE0-D3(BJ)": 0.0, "r²SCAN-D4": 2.0, "LC-ωPBE-D3(BJ)": -8.3, "ωB97M-V in C-PCM": -10.3}, "log10_of_the_dilute_rate_constant_from_the_separate_reactants_by_ωB97M-V_L_per_mol_s": -5.3}, {"celsius": 80, "barrier_by_ωB97M-V_kJ_per_mol": 113.0, "log10_of_the_rate_per_second_with_1_mol_per_L_of_etchant": {"ωB97M-V": -3.9, "PBE0-D3(BJ)": 0.7, "r²SCAN-D4": 2.3, "LC-ωPBE-D3(BJ)": -6.3, "ωB97M-V in C-PCM": -8.0}}], "net_reaction": {"about": "That bond's reaction with the neutral reagent, between separate molecules in the continuum with no explicit water, each at 1 mol/L but for water, which is pure. The path's own products may differ from these, as by taking up water. Against eight measured equilibria, ωB97M-V's net reactions are 28 kJ/mol (109%) too favourable for the four in which HF replaces a borate's OH, and 6 (47%) off on average for the rest.", "smiles": "ClCl + [GeH3][GeH2][GeH3] >> [Cl][GeH2][GeH3] + [Cl][GeH3]", "free_energy_at_25_C_kJ_per_mol": {"ωB97M-V": -303.7, "PBE0-D3(BJ)": -294.6, "r²SCAN-D4": -300.2, "LC-ωPBE-D3(BJ)": -303.4, "CCSD(T)": -297.4, "ωB97M-V in C-PCM": -291.6}, "energy_without_thermal_terms_by_ωB97M-V_kJ_per_mol": -302.8}, "other_saddles_or_held_points": {"about": "These are the structures' own B3LYP-D4 energies, with no thermal terms, above the reactants' complex. None is on the paths above.", "list": [{"between": ["the products' complex", "a side reaction's product"], "is_a_saddle": true, "energy_kJ_per_mol": 39.2, "changing_bonds_ang": ["Ge–Ge 2.61", "Ge–Cl 2.76", "Ge–Cl 2.90"]}]}, "starts_in_the_search": 7533, "series": ["Ge–GeH₃, with H or GeH₃ on the centre, in which what changes is the number of GeH₃ groups on the centre", "Ge(GeH₃)–GeH₃, with H or OH on the centre, in which what changes is the number of OH groups on the centre", "Ge(GeH₃)–GeH₃, with H or F on the centre, in which what changes is the number of F groups on the centre", "MH₂ with two M′H₃ groups, one of which leaves, in which what changes is the elements M and M′", "GeH₂(GeH₃)–GeH₃ with each etchant"], "structures_ang": {"the separate cluster": ["Ge 0.078 -1.775 1.013", "Ge -0.942 0.286 0.205", "Ge 0.616 1.564 -1.163", "H 1.325 -1.458 1.865", "H -0.905 -2.591 1.881", "H 0.518 -2.656 -0.175", "H -2.202 -0.053 -0.624", "H -1.400 1.145 1.406", "H -0.028 2.865 -1.689", "H 1.074 0.728 -2.376", "H 1.867 1.945 -0.344"], "the reactants' complex": ["Ge -1.617 -1.548 0.879", "Ge -1.553 0.888 0.845", "Ge -2.129 1.766 -1.354", "Cl 1.683 1.552 -1.399", "Cl 2.201 3.480 -0.805", "O 1.992 -0.403 2.125", "O 2.147 -2.111 -0.029", "O 1.008 -0.704 -2.042", "H -0.772 -2.124 2.035", "H -1.085 -2.126 -0.447", "H -3.072 -2.032 1.057", "H -2.539 1.441 1.900", "H -0.147 1.389 1.252", "H -1.561 3.185 -1.564", "H -3.664 1.832 -1.507", "H -1.581 0.853 -2.468", "H 2.756 0.193 2.179", "H 1.239 0.185 1.947", "H 2.139 -1.509 0.756", "H 3.085 -2.277 -0.210", "H 1.413 -1.244 -1.311", "H 0.058 -0.685 -1.839"], "saddle 1": ["Ge -1.564 0.418 2.923", "Ge -1.636 -0.572 0.652", "Ge 0.899 -1.298 0.841", "Cl -0.667 -2.004 -1.432", "Cl -0.691 -3.080 -3.477", "O 0.190 1.503 -2.299", "O 0.956 2.316 0.231", "O 2.223 -0.142 -3.207", "H -2.992 0.904 3.236", "H -0.570 1.592 2.920", "H -1.116 -0.666 3.916", "H -1.971 0.525 -0.368", "H -2.708 -1.672 0.677", "H 1.811 -0.809 -0.284", "H 0.964 -2.806 1.101", "H 1.180 -0.506 2.134", "H -0.628 0.991 -2.204", "H 2.346 -0.813 -2.519", "H 0.312 2.100 0.925", "H 1.753 1.825 0.483", "H 1.488 0.422 -2.868", "H 0.421 1.775 -1.379"], "the products' complex": ["Ge 2.667 -1.123 0.787", "Ge 0.350 -1.855 0.942", "Ge -0.347 0.482 -2.413", "Cl 0.722 -1.182 -3.546", "Cl -1.723 2.716 -0.805", "O -0.593 -0.356 1.669", "O -2.865 0.208 0.636", "O 0.452 1.951 1.296", "H 3.206 -0.888 2.207", "H 3.466 -2.240 0.095", "H 2.739 0.174 -0.034", "H -0.402 -2.114 -0.370", "H 0.036 -2.929 1.994", "H -0.349 1.597 -3.456", "H 0.591 0.660 -1.227", "H -1.696 -0.170 -2.128", "H -0.114 0.548 1.552", "H -1.532 -0.207 1.271", "H -3.123 -0.435 -0.044", "H -2.604 1.021 0.133", "H 1.298 1.849 0.830", "H -0.177 2.291 0.610"]}, "run_times": ["search by a learned potential (OrbMol-v2) plus a model of solvation, 3 runs (11 to 22 atoms): 83 to 1,598 s each on 16 vCPUs (AMD EPYC, Intel Xeon).", "convergence of saddles, with the descents to their ends, by B3LYP-D4 in C-PCM water, in PySCF (22 atoms): 2,736 s on 8 vCPUs (Intel Xeon).", "relaxation of the lowest candidates by B3LYP-D4 in C-PCM water, in PySCF, 2 runs (22 atoms): 384 to 457 s each on 8 vCPUs (AMD EPYC).", "vibrations by B3LYP-D4 in C-PCM water, in PySCF, 3 runs (22 atoms): 785 to 967 s each on 16 vCPUs (AMD EPYC, Intel Xeon).", "relaxation of the lowest candidates by B3LYP-D4 in C-PCM water, in PySCF, 5 runs (2 to 11 atoms): 12 to 129 s each on 4 vCPUs (AMD EPYC).", "vibrations by B3LYP-D4 in C-PCM water, in PySCF, 5 runs (2 to 11 atoms): 7 to 227 s each on 4 vCPUs (AMD EPYC).", "search by a learned potential (OrbMol-v2) plus a model of solvation, 3 runs (2 to 8 atoms): 12 to 22 s each on 4 vCPUs (AMD EPYC).", "def2-TZVPD single points in PySCF, in four functionals in SMD water, and in ωB97M-V also in C-PCM and a vacuum, 8 runs (2 to 22 atoms): 28 to 845 s each on 4 vCPUs (AMD EPYC)."]}